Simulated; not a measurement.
{"formula": "MnSc2PuO8", "space_group": "Cmmm", "property": "refractive index and optical absorption", "method": {"name": "r²SCAN by independent particles, moved to HSE06's gap, without excitons, local fields, phonons or spin–orbit coupling", "program": "dft", "known_error": "We have no test on magnets, and in our tests on 54 other crystals with direct gaps over 1.2 eV, it missed the refractive index measured below the gap by 3% on average."}, "notes": ["Spin–orbit coupling, which is left out, splits a partly filled f shell, and may change the gap and this spectrum markedly.", "HSE06 can hold up moments and open a false gap in a compound that is really a metal, as many with one d electron or a mixed valence are.", "The onsets share the error of HSE06's gap. We have no test on such magnets, and in our tests on four magnetic dioxides of actinides HSE06 missed the measured gap by 0.3 eV on average.", "Coordinates of k are in the reciprocal axes of the conventional cell.", "The remaining notes are on the crystal's structure and ground state.", "A partly filled 5f shell has several states in r²SCAN, and a calculation can end in one that is up to 0.1 eV per atom above the lowest, with another gap and another ranking of the magnetic orders.", "r²SCAN puts the filled 5f levels of plutonium too high and the empty ones too low, so the real gap may be much wider than r²SCAN's, as it was by 1.5 to 2 eV in our tests of three dioxides.", "r²SCAN can choose the wrong magnetic order, or give one to a crystal that really has none."], "caution": "Some of these results are doubtful; see the notes after them.", "values": {"refractive_index_at_long_wavelengths": 2.47, "electronic_permittivity": 6.08, "refractive_index_at_589_nm": 2.78, "refractive_index_at_589_nm_by_polarisation": {"along a": 2.65, "along b": 2.48, "along c": 3.16}, "birefringence_at_long_wavelengths": 0.442, "birefringence_at_589_nm": 0.679, "abbe_number": null, "onset_of_direct_absorption_at_1_per_μm_eV": 2.2, "onset_above_band_gap_eV": 0.47, "onset_of_direct_absorption_at_10_per_μm_eV": 2.49, "direct_absorption_at_589_nm_per_μm": 0.23, "efficiency_of_an_ideal_solar_cell_0.5_μm_thick_by_direct_absorption_percent": 14.5}, "structure": {"cell": {"a": 6.572, "b": 6.77, "c": 6.348}, "sites": [["Mn", "2a", 0, 0, 0], ["Sc", "4l", 0, 0.5, 0.231], ["Pu", "2d", 0, 0, 0.5], ["O", "4g", 0.2876, 0, 0], ["O", "4h", 0.3038, 0, 0.5], ["O", "8n", 0, 0.1834, 0.2313]], "relaxed_in": "r²SCAN", "starting_structure": "a calculated one from the Alexandria database"}, "ground_state": {"method": "r²SCAN", "program": "dft", "energy_above_hull_meV_per_atom": 89, "magnetic_order": "ferromagnetic"}, "notes_on_the_results": {"notes": ["Every transition is moved up by 1.28 eV, which makes the least direct gap 2.04 eV, as in HSE06. The band gap in HSE06 is 1.73 eV, and without phonons nothing is absorbed between the two.", "The transition across r²SCAN's least direct gap, at a point near k = (0.46, 0, 0), is forbidden or nearly so: its Kane energy 2|p|²/m is under 0.01 eV. No transition at that point up to 3.0 eV higher has a mean Kane energy of 1 eV.", "Some polarisation reaches 1 per μm at 2.19 eV, and at 2.29 eV all of them do, a spread of 0.10 eV. By axis, it is first reached at 2.29 eV along a, 2.20 eV along b and 2.19 eV along c.", "Up to 9 eV, the mean ε₂, smoothed by 0.1 eV, has peaks of 3.9 at 3.5 eV, 6.7 at 5.7 eV and 5.7 at 6.4 eV.", "Light of 589 nm lies above the direct gap, so the index there is the real part of a complex one, which we haven't tested and which can change fast with the wavelength. The mean index rises by 0.1223 from 656 to 486 nm, for an Abbe number of 14.6, which doesn't count, since the crystal absorbs at or near those wavelengths.", "Sunlight (AM1.5G) offers 21.6 mA/cm² above the band gap of 1.73 eV, of which a film 500 nm thick on a mirror, with no reflection at its front, absorbs 11.1 by direct transitions. With only the radiative loss of a perfect absorber with that gap, a film's efficiency would be 14.5%. With so indirect a gap a real film also absorbs with a phonon's help, as silicon does, and could be far more efficient. That is as uncertain as the absorption near the edge.", "The shift exceeds the gap that it corrects, so the strength of the absorption near the edge is uncertain. Where that absorption is strong, the index is uncertain too, even at long wavelengths. In a magnet one shift for all transitions is crude, and those within an ion's own shell, which colour many such crystals, are missing. With Pu, spin–orbit coupling could lower the edge by anything from almost nothing to about 1.2 eV, and no value from this spectrum is corrected for that. If p, d or f levels of Pu form a band edge, spin–orbit coupling mixes them, which can brighten a weak or forbidden transition, though not one that parity forbids, and can shrink the spread between polarisations. r²SCAN misplaces the f levels of Pu, so the transitions from or to them are unreliable.", "The remaining notes are on the crystal's structure and ground state.", "The ground state's moments on plutonium are the spins alone, without the orbital moments that spin–orbit coupling brings. The real moments on plutonium, and their order, may be quite different, or they may vanish."]}, "run_times": {"this_property": ["HSE06 single point with band energies, 2 runs (12 atoms, 64 k-points, bands at 4 k-points, spin-polarised): 4.2 to 15 min each on 16 vCPUs (Intel Xeon).", "PBEsol+U single point, 8 runs (12 atoms, 3×3×3 k-mesh, spin-polarised): 10 to 57 s each on 4 vCPUs (Intel Xeon), summing to 3.5 min.", "PBEsol+U search for the lowest filling of the orbitals (12 atoms, 3×3×3 k-mesh, spin-polarised, light settings): 2.0 min on 4 vCPUs (Intel Xeon).", "r²SCAN single point with independent-particle optics, 2 runs (12 atoms, 256 k-points, spin-polarised): 95 s (1 k-point for the optics, 43 empty bands) and 13 min (60 empty bands, k·p interpolation between the k-points) on 4 vCPUs (Intel Xeon).", "Together these used 6.4 vCPU-hours."]}}